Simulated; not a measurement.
{"series": "Ir(hfac)(CO)* → Ir(CO)* + hfac* (hfac is hexafluoroacetylacetonate, C5HO2F6), on the clean faces of conductors", "what_changes": "the face", "about": "These values are gathered from the members' own records, and the series may have further members that aren't given here. A pair of members is compared in the methods that have both. The methods disagree on it if two put it in opposite orders, each by more than any stated margin, and it's otherwise too close to tell if one is within that margin. Signs are counted likewise. A percentage is null where the mean size is within the margin. Agreement between methods doesn't show that they're right.", "quantities": [{"quantity": "the reaction's energy, in eV", "methods_and_checks": ["Plane-wave PAW DFT. rev-vdW-DF2 made the structures and vibrations, from starts that learned potentials proposed, and r²SCAN+rVV10, optB88-vdW and RPBE are single points on those structures. optB88-vdW is close kin to rev-vdW-DF2, so their agreement shows little, and RPBE has no dispersion, so it binds large fragments too weakly. A star marks what is adsorbed. Each fragment is alone in its cell on a clean face, where a film that grows is crowded and rough. Energies are electronic, with no zero-point energy unless they say so. Against 9 binding energies of H, O and small molecules on Ru, Rh and Ir, derived from measurements, the mean absolute error was 0.33 eV (29% of the mean size) in rev-vdW-DF2, 0.49 (43%) in r²SCAN+rVV10, 0.33 (29%) in optB88-vdW and 0.29 (25%) in RPBE. In rev-vdW-DF2, all of them were too strong. RPBE's error is mostly that of NH₃ and two alkanes, which it binds too weakly or not at all. In rev-vdW-DF2, 7 differences between them of over 0.2 eV (0.61 on average) were 25% off, and 100% had the right sign. So rev-vdW-DF2 missed our pass mark (0.2 eV and 25%, with differences under 50% off and 85% right in sign). Trends between faces are barely tested. No measured case had a halogen, a precursor or a large ligand, or was on Mo or a compound. In all 26 whole reactions that were checked against tabulated enthalpies (of metal halides, carbonyls and RuO₄), all four methods put the way from the gaseous precursor to the film too far uphill, by a mean 1.6 to 1.9 eV a molecule (47% to 57% of the mean size). Their spread doesn't show this error, and how it's shared among the steps is unknown."], "members": [{"member": "Ir(100)", "note": "Ir(hfac)(CO)* is 0.28 eV higher in rev-vdW-DF2 in the lowest pose found with no bond past the usual limit.", "rev-vdW-DF2": -0.08, "r²SCAN+rVV10": -0.04, "optB88-vdW": -0.09, "RPBE": -0.22}, {"member": "Ir(111)", "rev-vdW-DF2": 0.27, "r²SCAN+rVV10": 0.24, "optB88-vdW": 0.35, "RPBE": 0.34}, {"member": "Ir(211)", "rev-vdW-DF2": -0.36, "r²SCAN+rVV10": -0.33, "optB88-vdW": -0.35, "RPBE": -0.86}], "agreement": {"margin": 0.05, "all methods but RPBE": {"on_each_member's_sign": {"agree": 2, "disagree": 0, "too_close_to_tell": 1}, "on_each_pair's_order": {"agree": 3, "disagree": 0}}, "all methods": {"on_each_member's_sign": {"agree": 2, "disagree": 0, "too_close_to_tell": 1}, "on_each_pair's_order": {"agree": 3, "disagree": 0}}, "r²SCAN+rVV10 against rev-vdW-DF2": {"on_each_member's_sign": {"agree": 2, "disagree": 0, "too_close_to_tell": 1}, "on_each_pair's_order": {"agree": 3, "disagree": 0}, "mean_difference": 0.0133, "mean_absolute_difference_as_percent_of_the_mean_size": 14.1, "mean_absolute_difference_in_changes_between_members_as_percent_of_their_mean_size": 11.1}, "optB88-vdW against rev-vdW-DF2": {"on_each_member's_sign": {"agree": 3, "disagree": 0}, "on_each_pair's_order": {"agree": 3, "disagree": 0}, "mean_difference": 0.0267, "mean_absolute_difference_as_percent_of_the_mean_size": 14.1, "mean_absolute_difference_in_changes_between_members_as_percent_of_their_mean_size": 14.3}, "RPBE against rev-vdW-DF2": {"on_each_member's_sign": {"agree": 3, "disagree": 0}, "on_each_pair's_order": {"agree": 3, "disagree": 0}, "mean_difference": -0.19, "mean_absolute_difference_as_percent_of_the_mean_size": 100.0, "mean_absolute_difference_in_changes_between_members_as_percent_of_their_mean_size": 90.5}}}, {"quantity": "the barrier, as the rise from the reactants to the highest of them, the top and the products, in eV", "methods_and_checks": ["Plane-wave PAW DFT. rev-vdW-DF2 made the structures and vibrations, from starts that learned potentials proposed, and r²SCAN+rVV10, optB88-vdW and RPBE are single points on those structures. optB88-vdW is close kin to rev-vdW-DF2, so their agreement shows little, and RPBE has no dispersion, so it binds large fragments too weakly. A star marks what is adsorbed. Each fragment is alone in its cell on a clean face, where a film that grows is crowded and rough. Energies are electronic, with no zero-point energy unless they say so. Against 15 barriers of small molecules on Ru, Rh, Ir and NiAl, derived from measurements (three are those of functionals that match molecular beams, one of them RPBE), the mean absolute error was 0.41 eV (46% of the mean size) in rev-vdW-DF2, 0.50 (55%) in r²SCAN+rVV10, 0.35 (39%) in optB88-vdW and 0.16 (18%) in RPBE. On average rev-vdW-DF2 put the 7 from the gas 0.56 eV (77%) too low, the 5 splittings on the surface 0.29 eV (31%) too low and the 3 recombinations 0.28 eV (22%) too high. In rev-vdW-DF2, 29 differences between them of over 0.2 eV (0.87 on average) were 58% off, and 86% had the right sign. So rev-vdW-DF2 missed our pass mark (0.2 eV and 25%, with differences under 50% off and 85% right in sign). RPBE met it. Trends between faces are barely tested. No measured case had a halogen, a precursor or a large ligand, or was on Mo or a silicide. In all 26 whole reactions that were checked against tabulated enthalpies (of metal halides, carbonyls and RuO₄), all four methods put the way from the gaseous precursor to the film too far uphill, by a mean 1.6 to 1.9 eV a molecule (47% to 57% of the mean size). Their spread doesn't show this error, and how it's shared among the steps is unknown."], "members": [{"member": "Ir(100)", "note": "The Ir–O distance is already 2.38 Å in the minimum before this saddle, as such a bond is stretched in the reactant too. Ir(hfac)(CO)* is 0.28 eV higher in rev-vdW-DF2 in the lowest pose found with no bond past the usual limit. ", "rev-vdW-DF2": 0.68, "r²SCAN+rVV10": 0.71, "optB88-vdW": 0.65, "RPBE": 0.73}, {"member": "Ir(111)", "rev-vdW-DF2": 0.68, "r²SCAN+rVV10": 0.67, "optB88-vdW": 0.74, "RPBE": 0.74}, {"member": "Ir(211)", "note": "In DFT a rough band between a minimum of the reactants and one of the products showed no saddle above both, so the top is the highest minimum on it.", "rev-vdW-DF2": 0.26, "r²SCAN+rVV10": 0.28, "optB88-vdW": 0.17, "RPBE": 0.0}], "agreement": {"margin": 0.05, "all methods but RPBE": {"on_each_member's_sign": {"agree": 3, "disagree": 0}, "on_each_pair's_order": {"agree": 2, "disagree": 0, "too_close_to_tell": 1}}, "all methods": {"on_each_member's_sign": {"agree": 2, "disagree": 0, "too_close_to_tell": 1}, "on_each_pair's_order": {"agree": 2, "disagree": 0, "too_close_to_tell": 1}}, "r²SCAN+rVV10 against rev-vdW-DF2": {"on_each_member's_sign": {"agree": 3, "disagree": 0}, "on_each_pair's_order": {"agree": 2, "disagree": 0, "too_close_to_tell": 1}, "mean_difference": 0.0133, "mean_absolute_difference_as_percent_of_the_mean_size": 3.7, "mean_absolute_difference_in_changes_between_members_as_percent_of_their_mean_size": 9.5}, "optB88-vdW against rev-vdW-DF2": {"on_each_member's_sign": {"agree": 3, "disagree": 0}, "on_each_pair's_order": {"agree": 2, "disagree": 0, "too_close_to_tell": 1}, "mean_difference": -0.02, "mean_absolute_difference_as_percent_of_the_mean_size": 11.1, "mean_absolute_difference_in_changes_between_members_as_percent_of_their_mean_size": 35.7}, "RPBE against rev-vdW-DF2": {"on_each_member's_sign": {"agree": 2, "disagree": 0, "too_close_to_tell": 1}, "on_each_pair's_order": {"agree": 2, "disagree": 0, "too_close_to_tell": 1}, "mean_difference": -0.05, "mean_absolute_difference_as_percent_of_the_mean_size": 22.8, "mean_absolute_difference_in_changes_between_members_as_percent_of_their_mean_size": 76.2}}}]}